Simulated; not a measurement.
{"formula": "PtCu2Zn", "space_group": "I-4m2", "property": "orbital make-up of the electronic states", "method": {"name": "r²SCAN, with Löwdin's projections of the states", "program": "our DFT code", "known_error": "In our tests on 61 crystals, our DFT code and VASP agreed within 0.05 eV on a centre and 1 point on a share nine times in ten, but another choice of orbitals often changes a share by 10 to 60% of itself, and typically moves a centre by 0.1 eV, or by 0.3 for an early metal's d and 0.7 for a metal's p."}, "notes": ["Our DFT code projects the states on free atoms' orbitals, made orthogonal by Löwdin's method, and our own script averages over energy, so counts and shares are approximate.", "A shell's centre is the mean energy of the middle 80% of its filled states, over all its element's atoms, and its marks are the means around their 10% and 90% points. Its count includes its share of the bonds, so a formally empty shell has one too.", "In our tests against measurement (in arXiv:1505.05245 and arXiv:2007.11150), r²SCAN put the d states of Zn and Cd 1.6 to 3.2 eV too high.", "Energies are from the Fermi level, and states are counted down to −12 eV, or −17 for Zn 3d. A shell may have gaps between its marks, so its centre is a mean and needn't be a level. Weight in a distant band can pull a mark far out, and the centre too.", "Densities of states are of both spins, and are converged to about 5%, except beside narrow peaks and in dips. Those at the Fermi level are averaged over about 0.1 eV, so beside a steep edge they take in its tail.", "These states are calculated without spin–orbit coupling, which would split Pt 5d."], "caution": "Some of these results are doubtful; see the notes after them.", "values": {"filled_shells": {"Pt 5d": {"electrons_per_atom": 9.3, "centre_eV": -3.45, "lower_mark_eV": -5.8, "upper_mark_eV": -1.4}, "Cu 3d": {"electrons_per_atom": 9.8, "centre_eV": -2.93, "lower_mark_eV": -4.5, "upper_mark_eV": -1.6}, "Zn 3d": {"electrons_per_atom": 10.0, "centre_eV": -7.52, "lower_mark_eV": -7.8, "upper_mark_eV": -6.6}}, "states_at_the_fermi_level_per_eV_per_atom": 0.25, "mean_states_per_eV_per_atom_in_ranges_from_the_fermi_level": {"−1.5 to 0 eV": 0.57, "−0.3 to 0 eV": 0.26, "0 to 0.3 eV": 0.25, "0 to 1.5 eV": 0.28}, "shares_at_the_fermi_level_percent": {"Pt 5d": 19, "Cu 3d": 18, "Zn 3d": 1, "the rest": 62}, "states_at_the_fermi_level_per_eV_per_atom_of_its_element": {"Pt 5d": 0.19, "Cu 3d": 0.089, "Zn 3d": 0.008}}, "structure": {"cell": {"a": 3.765, "c": 7.296}, "sites": [["Pt", "2a", 0, 0, 0], ["Cu", "2b", 0, 0, 0.5], ["Cu", "2c", 0, 0.5, 0.25], ["Zn", "2d", 0, 0.5, 0.75]], "relaxed_in": "r²SCAN", "starting_structure": "a calculated one from the Alexandria database"}, "ground_state": {"method": "r²SCAN", "program": "our DFT code", "energy_above_hull_meV_per_atom": 25, "magnetic_order": "none"}, "notes_on_the_results": {"notes": ["Within 1.5 eV of the Fermi level the density of states, per eV and atom and averaged over about 0.1 eV, is highest (1.97) at the lower end of that range. Within 1.5 eV of the Fermi level it is lowest (0.25) at +0.20 eV.", "The rest of the states lies in shells that aren't named, such as most elements' outer s, or in no orbital, as between the atoms. At the Fermi level it is so large that the named shells are a poor description. Most metals' empty p shells aren't projected on, so their neighbours' counts and shares take in part of that weight.", "The remaining notes are on the crystal's structure and ground state.", "The crystal lies 25 meV per atom above another structure of this formula, one built by analogy in space group P4/mmm."]}, "run_times": {"this_property": ["Our DFT code, r²SCAN single point with density of states (4 atoms, 11×11×11 k-mesh, 20×20×20 k-mesh for the density of states): 41 s on 4 vCPUs (AMD EPYC)."]}}